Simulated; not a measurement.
{"formula": "SrSc4", "space_group": "I4/mmm", "property": "magnetic moments under pressure", "method": {"name": "r²SCAN, from cells of slightly less and more volume with the shape and atoms relaxed, at 0 K", "program": "dft", "known_error": "In our tests of r²SCAN on three strongly magnetic metals, the net moment's fall with pressure was within 12% of the measured one in two of them, but three times too small in YFe₂, and in 29 crystals whose d ln m/d ln V was 1 or more, another meta-GGA found no magnetic order in half, and typically differed by a factor of two in the rest."}, "notes": ["The remaining notes are on the crystal's structure and ground state.", "r²SCAN can give a metal moments that are too large, or that the real one lacks, and can choose the wrong order."], "caution": "The crystal's structure or ground state is in some doubt; see the notes after the results.", "values": {"log_moment_slope_with_log_volume": -0.26, "hydrostatic_bulk_modulus_GPa": 36.7}, "structure": {"cell": {"a": 3.534, "c": 23.735}, "sites": [["Sc", "4e", 0, 0, 0.2081], ["Sc", "4e", 0, 0, 0.3747], ["Sr", "2a", 0, 0, 0]], "relaxed_in": "r²SCAN", "starting_structure": "a guess, made by putting other elements into a known structure and scaling its cell"}, "ground_state": {"method": "r²SCAN", "program": "dft", "energy_above_hull_meV_per_atom": 170, "magnetic_order": "antiferromagnetic"}, "notes_on_the_results": {"notes": ["With 2% less and more volume (steps of 0.02 in ln V), and the shape and atoms relaxed, in the same magnetic order, the pressure changes by +0.76 and −0.71 GPa, which is a bulk modulus of 36.7 GPa. Each 1% of volume changes a by 0.43% and c by 0.13%.", "The integral of the spin density's size, which is 0.75 μB per atom, changes by +0.47% when squeezed and by −0.57% when stretched, so d ln m/d ln V is −0.26.", "The remaining notes are on the crystal's structure and ground state.", "The crystal's relaxation moved far from the starting structure."]}, "run_times": {"this_property": ["r²SCAN relaxation in a fixed cell, 5 runs (10 atoms, 392 k-points, spin-polarised): from 22 s (1 step) to 41 s (4 steps) on 16 vCPUs, summing to 2.3 min."]}}